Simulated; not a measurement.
{"reaction": "[CrO₃F]⁻ + HF ⇌ [CrO₂F₂(OH)]⁻", "what": "Exchange of hydroxide, oxide or water for HF, to give Cr(VI) with 2 × fluoride, at a net charge of −1", "ligand": {"name": "fluoride", "as_a_neutral_molecule": "HF", "SMILES_without_its_movable_protons,_and_with_its_donors_numbered": "[F-:1]"}, "about": "An equilibrium in water at 25 °C and infinite dilution, of the sort that decides what wet etches, cleans and polishes dissolve and keep in solution. A complex here has one central atom, and is given in its lowest form found, with whatever number of bound waters that has. Ions and ligands are crossed to fill series, so many of these species would really precipitate, polymerise or react further, or form too slowly to be seen, and none of that is considered.", "series": ["Exchange of hydroxide, oxide or water for HF, to give M(VI) with 2 × fluoride, at a net charge of −1", "Exchange of hydroxide, oxide or water for L, with a charge of 0, to give Cr(VI) with 2 × L, at a net charge of −1", "Exchange of hydroxide, oxide or water for HF, to give Cr(VI) with n × fluoride, at a net charge of −1", "Exchange of hydroxide, oxide or water for HF, to give Cr(VI) with 2 × fluoride, at a net charge of q"], "method": {"solvent": "There are two models of the water, both inside a continuum. The fuller one gives each solute 12 explicit outer waters, beyond any that are bound to its centre. The other has no outer waters. The continuum has no hydrogen bonds, and hydrates small or highly charged ions too weakly, so without outer waters a reaction that neutralises charge is often too favourable by many powers of ten.", "structures": "The learned potential OrbMol-v2, with a cheap continuum and corrections from DFT, searched the number of bound waters, the donors, the protons' places, the shape and the conformation. The lowest forms were then relaxed in B3LYP-D4 by PySCF, in C-PCM water with SMD's radii, with def2-SVP on H to F, def2-TZVP on heavier atoms (less the main groups' f functions), and diffuse functions on N, chalcogens and halogens. They were ranked by their free energy in ωB97M-V, the main method, less 8 kJ/mol for each bound water, which is our estimate of its gain from outer waters. The lowest was given outer waters, as were any close second and any likely form with one or two more bound waters, which may last only among outer ones. The lowest of those was then taken, by that method and the potential's vibrations, or by DFT's own where those were in doubt. It's used in every method. The model with no outer waters uses the form from which that cluster was begun, which needn't be its own lowest. Except under its clusters, a species is described below as it is with no outer waters.", "outer_waters": "The learned potential searched about 250 arrangements of the outer waters on that form, and B3LYP-D4 relaxed the whole of the likeliest cluster in which the solute keeps its protons and ligands. Its vibrations are from one-sided differences of DFT's forces, less the potential's estimate of their anharmonic error. A solute X has the chemical potential of X(H₂O)₁₂, less that of (H₂O)₁₂ at a twelfth of the liquid's concentration. One minimum so stands for the liquid's many arrangements. Bound waters may come off as it relaxes, which leaves more than 12 outer ones, and those further ones are subtracted at water's own chemical potential. The solute's conformation isn't searched again among the waters, so it may keep an inner hydrogen bond that they would really open. A free ligand, or an ion with only water's ligands, usually has the mean of two or three independent searches. Any CCSD(T) value with outer waters is ωB97M-V's, plus what CCSD(T) changes in the reaction without them, in which each proton is for this counted as H₃O⁺ less H₂O. There is none if a species has another form among the waters.", "free_energies": "All methods share the terms for nuclear motion: a rigid rotor with B3LYP-D4's unscaled harmonic vibrations, from differences of its forces, with Grimme's free-rotor entropy for modes under about 100 cm⁻¹. Small imaginary wavenumbers, which waters' nearly free turns often give, count as real. The terms include the spin's multiplicity and the symmetry number, which for a complex and its clusters is that of its donors on the nearest ideal polyhedron, halved if it's chiral and its ligand isn't. A linear complex has the whole molecule's, if that is larger. Other forms, conformers and orbital degeneracy aren't counted. Solutes are at 1 mol/L, and water is the pure liquid.", "stand_ins": "So it searched again, with a closed-shell element standing in for the centre, for the forms and outer waters of [CrO₃F]⁻, and for the forms and outer waters of [CrO₂F₂(OH)]⁻. DFT relaxed both results with the real element, and the second was taken if it was clearly lower or a new form.", "energies": "Final energies are single points by PySCF, in the def2-TZVPD basis with density fitting, in SMD's continuum of water at 25 °C, with SMD18's radii for Br and I and at least 2 Å for each metal. Elements past Kr have def2's scalar-relativistic core potentials, and there is no other relativity, no spin–orbit coupling and no counterpoise correction. The second continuum is C-PCM, with 1.2 times the van der Waals radii (1.32 Å for H, and at least 2.4 Å for metals) and no surface tensions. The values in a vacuum are on the same structures. There most ions with two or more negative charges don't bind their last electrons, which only the basis holds in. CCSD(T) is a composite estimate of its basis limit in a vacuum, with ωB97M-V's solvation energy added: Hartree–Fock in quadruple zeta, MP2's correlation extrapolated from triple and quadruple zeta (both by PySCF), and Psi4's DLPNO-CCSD(T) less its local MP2 in triple zeta, with its normal cut-offs, but for a tight one on pairs and looser ones on triples. The bases are jun-cc-pV(n+d)Z for H, B to F and Al to Cl, cc-pwCVnZ for the d block, and aug-cc-pwCVnZ less its highest diffuse shell for the heavier p block, with core potentials from Cu on. The d block's outer cores and the heavier p block's d shells are correlated, and other cores are frozen. On 14 small reactions of ours, the local approximation was 0.014 eV (0.6% of their mean size) from canonical CCSD(T) on average, and at most 0.04 eV (3%), and bound every complex a little too weakly. The local approximation can err more for a metal's oxo ions than for other species. On seven such reactions it was within 0.04 eV of canonical CCSD(T) for four, and off by 1.0, 2.2 and 2.3 powers of ten for the rest, the last being for HMnO₄'s pKa with no outer waters, which it puts at −2.0 against the canonical −4.3 (about 50% off).", "water": "With outer waters, a water molecule's chemical potential is the step from (H₂O)₁₂ to (H₂O)₁₃, by the means of about 16 searches of each. Without them, it's that of one molecule in the continuum, at 55.34 mol/L.", "properties": "Charges, spins and Wiberg's bond orders are of ωB97M-V's orbitals in SMD, in intrinsic atomic orbitals that are built on the free atoms' Hartree–Fock orbitals. The frontier levels are that calculation's too, where the lowest empty one is often a diffuse state, and the dipole is about the centre of mass.", "tests": "Of 464 species that were searched again with twice the starts, 13 came out over 14 kJ/mol lower with outer waters, which is 2.5 powers of ten in a constant, and 13 as much higher. The largest fall was 25 kJ/mol. Of 925 searches of outer waters on ions that had several, 1 ended over 25 kJ/mol above their middle one, or the lower of two. Such a stray is left out, but wouldn't be noticed in a complex with a ligand, which nearly always has only one. In 189 reactions with no outer waters, ωB97M-V/def2-QZVPPD was 2.9 kJ/mol from the main method on average (4.2% of their free energies' mean size). In 189 reactions with no outer waters, ωB97M-V by Psi4 was 0.9 kJ/mol from the main method on average (1.3% of their free energies' mean size).", "runs": "The runs below include those on rival forms, whose warnings needn't apply to the forms that are used."}, "doubts": ["Some of these results are doubtful; see the notes after them."], "results": [{"model": "with 12 outer waters", "equation": "[CrO₃F]⁻ + HF ⇌ [CrO₂F₂(OH)]⁻", "known_error": "We found too few measured constants of this sort to check it. As a rough guide, this is the check of our binding constants. Against 553 binding constants that were measured, or follow from measured constants, ωB97M-V's values with 12 outer waters were 2.5 powers of ten off on average (50% of their mean size), with a mean error of +1.8.", "scatter": "Independent searches of one solute's outer waters scatter by about 6 kJ/mol, which here is a standard deviation of about 1.5 in the value.", "log₁₀ K of exchange": {"ωB97M-V": -12.1, "PBE0-D3(BJ)": -14.3, "r²SCAN-D4": -11.8, "CCSD(T)": -13.9}, "agreement": "The 4 methods agree in sign, and span 2.5, or 21% of ωB97M-V's value. They share the structures and the model of the water, whose errors aren't in that spread."}, {"model": "with no outer waters", "equation": "[CrO₃F]⁻ + HF ⇌ [CrO₂F₂(OH)]⁻", "known_error": "We found too few measured constants of this sort to check it. As a rough guide, this is the check of our binding constants. Against 553 binding constants that were measured, or follow from measured constants, ωB97M-V's values with no outer waters were 9.3 powers of ten off on average (185% of their mean size), with a mean error of +9.3.", "log₁₀ K of exchange": {"ωB97M-V": -11.5, "PBE0-D3(BJ)": -12.6, "r²SCAN-D4": -9.9, "LC-ωPBE-D3(BJ)": -11.8, "CCSD(T)": -13.3}, "agreement": "The 5 methods agree in sign, and span 3.4, or 30% of ωB97M-V's value. They share the structures and the model of the water, whose errors aren't in that spread.", "in_another_continuum": {"ωB97M-V in C-PCM": -11.1}}], "free_energy's_parts_kJ_per_mol": {"ωB97M-V energy in a vacuum": 9.6, "ωB97M-V SMD solvation": 18.3, "B3LYP-D4 nuclear motion, with spin and symmetry": 37.7, "total with no outer waters": 65.7, "ωB97M-V change to the model with outer waters": 3.6, "total with 12 outer waters": 69.2}, "species": [{"species": "[CrO₃F]⁻", "spin": "singlet", "coordination_number": 4, "shape": "tetrahedral", "bonds_to_the_centre": [{"donor": "F", "B3LYP-D4_lengths_Å": [1.778], "ωB97M-V_bond_orders": [0.55]}, {"donor": "O", "B3LYP-D4_lengths_Å": [1.597, 1.597, 1.597], "ωB97M-V_bond_orders": [1.59, 1.59, 1.59]}], "ωB97M-V_charges_e": {"Cr": 1.47, "F": -0.57, "O, on average": -0.63}, "ωB97M-V_levels_eV": {"highest filled": -10.592, "lowest empty": -0.467}, "ωB97M-V_dipole_D": 0.88, "ωB97M-V_SMD_solvation_energy_kJ_per_mol": -234.8, "CCSD_T1_diagnostic": 0.0375, "B3LYP-D4_zero_point_energy_kJ_per_mol": 31.2, "symmetry_number": 3, "searched": {"relaxations by the learned potential": 264, "constitutions ranked by DFT": 6, "forms that DFT began to relax": 11}, "its_clusters_with_outer_waters": [{"hydrogen_bonds_given_to_the_outer_waters": 0, "hydrogen_bonds_taken_from_them": 6, "ωB97M-V_charge_on_them_e": -0.2, "B3LYP-D4_bonds_to_the_centre_Å": {"F": [1.777], "O": [1.59, 1.598, 1.602]}, "ωB97M-V_chemical_potential_less_that_with_no_outer_waters_kJ_per_mol": 24.6}]}, {"species": "HF", "spin": "singlet", "most_positive_proton": {"on": "F", "ωB97M-V_charge_e": 0.511, "B3LYP-D4_bond_length_Å": 0.936}, "ωB97M-V_most_negative_donor's_charge_e": -0.51, "ωB97M-V_levels_eV": {"highest filled": -14.327, "lowest empty": 2.126}, "ωB97M-V_dipole_D": 2.17, "ωB97M-V_SMD_solvation_energy_kJ_per_mol": -17.9, "CCSD_T1_diagnostic": 0.01, "B3LYP-D4_zero_point_energy_kJ_per_mol": 23.4, "symmetry_number": 1, "searched": {"relaxations by the learned potential": 88, "constitutions ranked by DFT": 1, "forms that DFT began to relax": 1}, "its_clusters_with_outer_waters": [{"hydrogen_bonds_given_to_the_outer_waters": 1, "hydrogen_bonds_taken_from_them": 2, "ωB97M-V_charge_on_them_e": 0.17, "ωB97M-V_chemical_potential_less_that_with_no_outer_waters_kJ_per_mol": -12.1}, {"hydrogen_bonds_given_to_the_outer_waters": 1, "hydrogen_bonds_taken_from_them": 1, "ωB97M-V_charge_on_them_e": 0.16, "ωB97M-V_chemical_potential_less_that_with_no_outer_waters_kJ_per_mol": -9.1}, {"hydrogen_bonds_given_to_the_outer_waters": 1, "hydrogen_bonds_taken_from_them": 2, "ωB97M-V_charge_on_them_e": 0.17, "ωB97M-V_chemical_potential_less_that_with_no_outer_waters_kJ_per_mol": -8.6}]}, {"species": "[CrO₂F₂(OH)]⁻", "spin": "singlet", "coordination_number": 5, "shape": "trigonal bipyramidal", "opposite_each_other": ["F and F"], "bonds_to_the_centre": [{"donor": "F", "B3LYP-D4_lengths_Å": [1.832, 1.872], "ωB97M-V_bond_orders": [0.52, 0.47]}, {"donor": "O", "B3LYP-D4_lengths_Å": [1.574, 1.574], "ωB97M-V_bond_orders": [1.82, 1.82]}, {"donor": "OH", "B3LYP-D4_lengths_Å": [1.84], "ωB97M-V_bond_orders": [0.67]}], "ωB97M-V_charges_e": {"Cr": 1.56, "F, on average": -0.6, "OH": -0.45, "O, on average": -0.45}, "most_positive_proton": {"on": "O", "ωB97M-V_charge_e": 0.395, "B3LYP-D4_bond_length_Å": 0.973}, "ωB97M-V_levels_eV": {"highest filled": -11.21, "lowest empty": -1.678}, "ωB97M-V_dipole_D": 1.41, "ωB97M-V_SMD_solvation_energy_kJ_per_mol": -234.4, "CCSD_T1_diagnostic": 0.0345, "B3LYP-D4_zero_point_energy_kJ_per_mol": 63.7, "symmetry_number": 2, "searched": {"relaxations by the learned potential": 264, "constitutions ranked by DFT": 7, "forms that DFT began to relax": 13}, "B3LYP-D4_harmonic_wavenumbers_cm⁻¹": "118 253 273 287 320 381 385 389 449 517 631 866 1019 1023 3747", "B3LYP-D4_atoms_Å": "Cr 0.000 0.000 0.000; F -1.210 0.726 1.168; F 0.781 -0.645 -1.574; O -1.387 0.305 -1.170; O 1.158 1.029 0.282; O 0.218 -1.348 0.784; H -1.118 0.014 -2.058", "its_clusters_with_outer_waters": [{"hydrogen_bonds_given_to_the_outer_waters": 1, "hydrogen_bonds_taken_from_them": 6, "ωB97M-V_charge_on_them_e": -0.12, "B3LYP-D4_bonds_to_the_centre_Å": {"F": [1.817, 1.954], "O": [1.577, 1.581], "OH": [1.77]}, "ωB97M-V_chemical_potential_less_that_with_no_outer_waters_kJ_per_mol": 18.3}], "the_first_cluster's_B3LYP-D4_atoms_Å": "Cr 0.000 0.000 0.000; F -1.438 -0.983 0.518; F 1.424 0.938 -0.955; O -0.458 -0.450 -1.649; O -0.430 1.353 0.694; O 1.085 -0.779 0.839; H 0.069 -0.128 -2.455; O 2.553 -2.965 -0.412; H 1.990 -3.490 -1.002; H 1.930 -2.406 0.088; O -1.721 0.049 -5.331; H -1.798 1.024 -5.424; H -2.237 -0.148 -4.514; O 2.857 -1.216 -4.359; H 3.170 -1.030 -3.433; H 3.497 -0.775 -4.938; O -1.777 3.405 -0.825; H -2.126 4.119 -0.269; H -1.541 2.688 -0.205; O -1.757 2.861 -5.184; H -1.938 3.524 -5.867; H -0.823 3.022 -4.880; O 3.474 -0.690 -1.770; H 2.772 -0.064 -1.491; H 3.233 -1.530 -1.318; O 0.932 3.535 -1.533; H -0.032 3.603 -1.356; H 1.132 2.587 -1.364; O 0.796 2.986 -4.285; H 0.860 3.317 -3.360; H 0.839 2.005 -4.178; O 0.617 0.263 -3.917; H -0.140 0.068 -4.525; H 1.385 -0.301 -4.188; O -2.988 -0.246 -2.850; H -2.162 -0.357 -2.332; H -3.168 0.726 -2.816; O -3.358 2.489 -2.931; H -2.824 2.694 -3.732; H -2.831 2.841 -2.180; O 1.320 3.798 1.317; H 0.790 3.010 1.519; H 1.284 3.843 0.339"}], "notes_on_the_results": {"doubts": ["[CrO₃F]⁻: CCSD's T1 diagnostic is large, at 0.038, so CCSD(T) is less sure than usual.", "[CrO₂F₂(OH)]⁻: CCSD's T1 diagnostic is large, at 0.034, so CCSD(T) is less sure than usual."]}, "run_times": ["a search by a learned potential (OrbMol-v2, with a cheap continuum), with single points and forces by B3LYP-D4 in C-PCM water in PySCF, 2 runs (8 to 10 atoms): 64 to 85 s each on 8 vCPUs (AMD EPYC, Intel Xeon).", "relaxation of the likeliest forms by B3LYP-D4 in C-PCM water, in PySCF, 6 runs (2 to 10 atoms): 16 to 184 s each on 4 vCPUs (AMD EPYC, Intel Xeon).", "a search by a learned potential (OrbMol-v2, with a cheap continuum and a closed-shell stand-in for the centre), with single points and forces by B3LYP-D4 in C-PCM water in PySCF, 2 runs (8 to 10 atoms): 58 to 59 s each on 8 vCPUs (AMD EPYC).", "a search by a learned potential (OrbMol-v2, with a cheap continuum), with single points by B3LYP-D4 in C-PCM water in PySCF, 2 runs (2 to 3 atoms): 18 to 21 s each on 8 vCPUs (AMD EPYC).", "vibrations by B3LYP-D4 in C-PCM water, in PySCF, 4 runs (2 to 7 atoms): 5 to 150 s each on 4 vCPUs (AMD EPYC, Intel Xeon).", "def2-TZVPD single points in PySCF, in four functionals in SMD water, and in ωB97M-V also in C-PCM and a vacuum, 5 runs (2 to 7 atoms): 9 to 212 s each on 4 vCPUs (AMD EPYC, Intel Xeon).", "a search for forms with more bound waters by a learned potential (OrbMol-v2, with a cheap continuum), with single points by B3LYP-D4 in C-PCM water in PySCF (8 atoms): 20 s on 8 vCPUs (Intel Xeon).", "a search of outer waters by a learned potential (OrbMol-v2, with a cheap continuum), 5 runs (38 to 43 atoms): 352 to 795 s each on 32 vCPUs (AMD EPYC, Intel Xeon).", "relaxation with outer waters by B3LYP-D4 in C-PCM water, in PySCF, 7 runs (38 to 43 atoms): 313 to 2,332 s each on 16 vCPUs (AMD EPYC, Intel Xeon).", "a search of outer waters by a learned potential (OrbMol-v2, with a cheap continuum), with a closed-shell stand-in for the centre, 2 runs (41 to 43 atoms): 732 to 997 s each on 32 vCPUs (AMD EPYC).", "vibrations with outer waters by B3LYP-D4 in C-PCM water, in PySCF, 5 runs (38 to 43 atoms): 856 to 1,638 s each on 32 vCPUs (AMD EPYC).", "def2-TZVPD single points in PySCF, in three functionals in SMD water, 2 runs (41 to 43 atoms): 1,095 to 1,356 s each on 16 vCPUs (AMD EPYC, Intel Xeon).", "def2-TZVPD single points in PySCF, in three functionals in SMD water, 3 runs (38 atoms): 551 to 857 s each on 8 vCPUs (AMD EPYC, Intel Xeon)."]}